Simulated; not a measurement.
{"formula": "Eu2GeRuO8", "space_group": "P1", "property": "effective masses", "method": {"name": "r²SCAN without spin–orbit coupling or phonons, as the bare bands' conductivity masses, averaged over each edge's carriers at 300 K", "program": "The DFT code and BoltzTraP2 26.3.1"}, "notes": ["A carrier's mass is the harmonic mean over directions.", "The distance to the next band is the least at one k-point, among the states within 0.1 eV of the edge.", "A density-of-states mass is that of one band with both spins which would hold as many carriers.", "Spin–orbit coupling on its heavy atoms can change the masses markedly.", "The moments are held in their order, which a real crystal may have lost at 300 K. Another order, even of nearly the same energy, can halve or double a heavy mass.", "Values are capped at 50 mₑ. A heavier mass is only rough, and the interpolation's noise can make it far too light.", "Coordinates of k are in the reciprocal axes of the conventional cell.", "The remaining notes are on the crystal's structure and ground state.", "r²SCAN puts Eu's filled 4f levels too high, which narrows the gap of a compound of divalent Eu or closes it, and its volume can be 5% too small. It also binds trivalent Eu too weakly, by about 0.6 eV for each Eu atom beyond its usual error, in our test against measurement.", "Beside the open 4f shell of trivalent Ce, Eu or Yb, the gap in r²SCAN usually opens at the 4f levels, and was 4 to 8 times too narrow in our tests on five oxides.", "r²SCAN can choose the wrong magnetic order, or give one to a crystal that really has none."], "caution": "Some of these results are doubtful; see the notes after them.", "values": {"electron_mass_mₑ": 39, "electron_masses_by_direction_mₑ": {"at 8° from b": 23, "at 8° from a": 50, "at 11° from the normal to the ab plane": "over 50"}, "electron_density_of_states_mass_mₑ": 19, "effective_density_of_conduction_states_at_300_K_per_cm3": 2.1e+21, "conduction_bottom_at": "zone-boundary point k = (0.5, 0, 0)", "distance_to_the_next_conduction_band_of_its_spin_eV": 0.01, "distance_to_the_conduction_bottom_of_the_other_spin_eV": 0.69, "hole_mass_mₑ": 5.8, "hole_masses_by_direction_mₑ": {"at 7° from [1−10]": 2.9, "at 13° from c": 7.2, "at 15° from [111]": 28}, "hole_density_of_states_mass_mₑ": 6.6, "effective_density_of_valence_states_at_300_K_per_cm3": 4.3e+20, "valence_top_at": "near k = (0.05, −0.43, 0.11)", "distance_to_the_next_valence_band_of_its_spin_eV": 0.07, "distance_to_the_valence_top_of_the_other_spin_eV": 0.73}, "structure": {"cell": {"a": 5.018, "b": 5.28, "c": 6.523, "alpha": 110.98, "beta": 108.36, "gamma": 92.4}, "sites": [["Eu", "1a", 0, 0, 0], ["Eu", "1a", 0.2209, 0.7087, 0.4701], ["Ge", "1a", 0.5027, 0.5046, 0.9866], ["Ru", "1a", 0.7411, 0.2492, 0.5412], ["O", "1a", 0.0118, 0.0801, 0.6596], ["O", "1a", 0.2754, 0.6788, 0.8367], ["O", "1a", 0.3258, 0.4117, 0.1482], ["O", "1a", 0.4285, 0.0166, 0.339], ["O", "1a", 0.5974, 0.2025, 0.8007], ["O", "1a", 0.6926, 0.5995, 0.6478], ["O", "1a", 0.8365, 0.7201, 0.1573], ["O", "1a", 0.9096, 0.2956, 0.3396]], "relaxed_in": "r²SCAN", "starting_structure": "a guess, made by putting other elements into another crystal's structure, and relaxing or resizing it with learned potentials"}, "ground_state": {"method": "r²SCAN", "program": "dft", "energy_above_hull_meV_per_atom": 19, "magnetic_order": "ferromagnetic", "kind_of_order_is_decided_in_this_method": false}, "notes_on_the_results": {"notes": ["Electrons, whose edge lies at the zone-boundary point k = (0.5, 0, 0): 22.9 mₑ at 8° from b, 49.9 at 8° from a and 77 at 11° from the normal to the ab plane, with a harmonic mean of 39.0. Their density-of-states mass, that of one band with both spins which would hold as many carriers as all their valleys do, is 19.0 mₑ. At the edge's own wavevector, the next band of its spin lies 0.15 eV higher. Among the states within 0.1 eV of the edge, that vertical distance falls to about 0.01 eV. The other spin's edge lies about 0.69 eV higher.", "HSE06 puts the conduction bottom at zone-boundary point k = (0, 0, 0.5), so the electrons' masses may differ from these.", "HSE06 puts the valence top at zone-boundary point k = (0, 0.5, 0), so the holes' masses may differ from these.", "The gap of these bands, 0.16 eV, is well under HSE06's, 2.17, but HSE06 can overstate the gaps of such compounds, so either may be the nearer.", "The real crystal may be a metal, without these band edges.", "The remaining notes are on the crystal's structure and ground state.", "The crystal's relaxation began in space group C2 with 12 atoms in the primitive cell, and didn't keep that symmetry.", "Its Eu has a moment of about 6 μB, which marks it as trivalent, or nearly so. The real trivalent ion has no moment in its ground state, since its orbital moment, which is left out here, cancels its spin. r²SCAN also puts its one empty majority-spin 4f level at or just above the Fermi level, which closes any real gap or makes it far too narrow.", "The magnetic order is undecided, since an order that lay near or below parallel spins in rougher runs has no final run on this structure.", "The ground state leaves out spin–orbit coupling, which is strong on Ru, and can change or remove the moments, and with them the order and any gap."], "on_the_method": {"known_error": "We have no test on magnets or on bands as narrow as its electrons' and holes', whose masses depend strongly on the functional, and whose real carriers often hop as small polarons."}}, "run_times": {"this_property": ["r²SCAN single point with band energies, 6 runs (12 atoms, 288 k-points, spin-polarised): from 43 s (bands at 2 k-points) to 2.0 min (bands at 170 k-points) on 16 vCPUs (Intel Xeon), summing to 9.1 min.", "BoltzTraP2, band interpolation and Boltzmann transport (12 atoms, 5 bands, 495 irreducible k-points): 9 s on 4 vCPUs (AMD EPYC).", "Together these used 2.4 vCPU-hours."]}}